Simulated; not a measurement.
{"series": "Nb adatoms at steps of Ni", "what_changes": "the step", "about": "These values are gathered from the members' own records, and the series may have further members that aren't given here. A pair of members is compared in the methods that have both. The methods disagree on it if two put it in opposite orders, each by more than any stated margin, and it's otherwise too close to tell if one is within that margin. Signs are counted likewise. A percentage is null where the mean size is within the margin. Agreement between methods doesn't show that they're right.", "quantities": [{"quantity": "barrier for hopping along the step's foot, in eV", "methods_and_checks": ["Plane-wave PAW in the DFT code. Sites and paths were searched on a learned potential that was corrected to each member's first method, and were converged in every semilocal one, while any hybrid's values are single points. The steps lie only four to six rows apart, and wider terraces weren't tried. That, the slab's thinness and its k-mesh can each move a small value by a large part of itself. A barrier for hopping is the highest saddle on the lowest route that was found from the adatom's lowest site to a copy of it, less that site's energy. Against 5 measured barriers along steps, r²SCAN+rVV10's median error is 35% (0.27 eV), and against 10 measured Ehrlich–Schwoebel barriers it is 0.15 eV (120% of their mean size), with 0.68 eV the worst. PBEsol's are 39% and 136%, and RPBE's 30% and 98%. Always guessing the median measured value would err by 18% and 0.05 eV (44%), so both miss our marks. It was noticed afterwards that one measured descent probably counts from a trap at the step's brink. Counted so, r²SCAN+rVV10's median error falls to 0.10 eV (85%), which still misses. Real steps have kinks, at which descent can be easier."], "members": [{"member": "a B step (with a triangular microfacet) of Ni(111)", "note": "Its own record lists a doubt, and the adatom is only metastable on the surface.", "RPBE": 0.293, "r²SCAN+rVV10": 0.289}, {"member": "a close-packed step of Ni(100)", "note": "Its own record lists a doubt, and the adatom is only metastable on the surface.", "RPBE": 0.45, "r²SCAN+rVV10": 0.449}, {"member": "an A step (with a square microfacet) of Ni(111)", "note": "Its own record lists a doubt, and the adatom is only metastable on the surface.", "RPBE": 0.384, "r²SCAN+rVV10": 0.322}], "agreement": {"margin": 0.02, "r²SCAN+rVV10 against RPBE": {"on_each_member's_sign": {"agree": 3, "disagree": 0}, "on_each_pair's_order": {"agree": 3, "disagree": 0}, "mean_difference": -0.0223, "mean_absolute_difference_as_percent_of_the_mean_size": 5.9, "mean_absolute_difference_in_changes_between_members_as_percent_of_their_mean_size": 38.9}}}, {"quantity": "Ehrlich–Schwoebel barrier, by a hop, in eV", "methods_and_checks": ["Plane-wave PAW in the DFT code. Sites and paths were searched on a learned potential that was corrected to each member's first method, and were converged in every semilocal one, while any hybrid's values are single points. The steps lie only four to six rows apart, and wider terraces weren't tried. That, the slab's thinness and its k-mesh can each move a small value by a large part of itself. An Ehrlich–Schwoebel barrier is the descent's saddle less that of the terrace's hop. Against 5 measured barriers along steps, r²SCAN+rVV10's median error is 35% (0.27 eV), and against 10 measured Ehrlich–Schwoebel barriers it is 0.15 eV (120% of their mean size), with 0.68 eV the worst. PBEsol's are 39% and 136%, and RPBE's 30% and 98%. Always guessing the median measured value would err by 18% and 0.05 eV (44%), so both miss our marks. It was noticed afterwards that one measured descent probably counts from a trap at the step's brink. Counted so, r²SCAN+rVV10's median error falls to 0.10 eV (85%), which still misses. Real steps have kinks, at which descent can be easier."], "members": [{"member": "a B step (with a triangular microfacet) of Ni(111)", "note": "Its own record lists a doubt, and the adatom is only metastable on the surface.", "RPBE": 1.11}, {"member": "a close-packed step of Ni(100)", "note": "Its own record lists a doubt, and the adatom is only metastable on the surface.", "RPBE": 0.93, "r²SCAN+rVV10": 1.135}, {"member": "an A step (with a square microfacet) of Ni(111)", "note": "Its own record lists a doubt, and the adatom is only metastable on the surface.", "RPBE": 1.158}]}, {"quantity": "Ehrlich–Schwoebel barrier, by exchange, in eV", "methods_and_checks": ["Plane-wave PAW in the DFT code. Sites and paths were searched on a learned potential that was corrected to each member's first method, and were converged in every semilocal one, while any hybrid's values are single points. The steps lie only four to six rows apart, and wider terraces weren't tried. That, the slab's thinness and its k-mesh can each move a small value by a large part of itself. An Ehrlich–Schwoebel barrier is the descent's saddle less that of the terrace's hop. Against 5 measured barriers along steps, r²SCAN+rVV10's median error is 35% (0.27 eV), and against 10 measured Ehrlich–Schwoebel barriers it is 0.15 eV (120% of their mean size), with 0.68 eV the worst. PBEsol's are 39% and 136%, and RPBE's 30% and 98%. Always guessing the median measured value would err by 18% and 0.05 eV (44%), so both miss our marks. It was noticed afterwards that one measured descent probably counts from a trap at the step's brink. Counted so, r²SCAN+rVV10's median error falls to 0.10 eV (85%), which still misses. Real steps have kinks, at which descent can be easier."], "members": [{"member": "a B step (with a triangular microfacet) of Ni(111)", "note": "Its own record lists a doubt, and the adatom is only metastable on the surface.", "RPBE": -0.003}, {"member": "a close-packed step of Ni(100)", "note": "Its own record lists a doubt, and the adatom is only metastable on the surface.", "RPBE": -0.349, "r²SCAN+rVV10": 0.008}, {"member": "an A step (with a square microfacet) of Ni(111)", "note": "Its own record lists a doubt, and the adatom is only metastable on the surface.", "RPBE": 0.017}]}, {"quantity": "energy at the step's foot, from the terrace, in eV", "methods_and_checks": ["Plane-wave PAW in the DFT code. Sites and paths were searched on a learned potential that was corrected to each member's first method, and were converged in every semilocal one, while any hybrid's values are single points. The steps lie only four to six rows apart, and wider terraces weren't tried. That, the slab's thinness and its k-mesh can each move a small value by a large part of itself. It is negative where the step's foot binds the adatom more strongly than the terrace does. It wasn't checked against measurements."], "members": [{"member": "a B step (with a triangular microfacet) of Ni(111)", "note": "Its own record lists a doubt, and the adatom is only metastable on the surface.", "RPBE": -1.041}, {"member": "a close-packed step of Ni(100)", "note": "Its own record lists a doubt, and the adatom is only metastable on the surface.", "RPBE": -0.539, "r²SCAN+rVV10": -0.478}, {"member": "an A step (with a square microfacet) of Ni(111)", "note": "Its own record lists a doubt, and the adatom is only metastable on the surface.", "RPBE": -1.197}]}, {"quantity": "adsorption energy at the step's foot, in eV", "methods_and_checks": ["Plane-wave PAW in the DFT code. Sites and paths were searched on a learned potential that was corrected to each member's first method, and were converged in every semilocal one, while any hybrid's values are single points. The steps lie only four to six rows apart, and wider terraces weren't tried. That, the slab's thinness and its k-mesh can each move a small value by a large part of itself. An adsorption energy is from the clean slab and the free atom, and is negative where the atom binds. Against 26 measured adsorption energies of metal atoms, nearly all on metals, r²SCAN+rVV10's median error is 26% (0.53 eV; always guessing the measured median gives 15%), and it binds too strongly in 21. That misses our mark of 10%."], "members": [{"member": "a B step (with a triangular microfacet) of Ni(111)", "note": "Its own record lists a doubt, and the adatom is only metastable on the surface.", "RPBE": -6.05, "r²SCAN+rVV10": -6.239}, {"member": "a close-packed step of Ni(100)", "note": "Its own record lists a doubt, and the adatom is only metastable on the surface.", "RPBE": -6.216, "r²SCAN+rVV10": -6.434}, {"member": "an A step (with a square microfacet) of Ni(111)", "note": "Its own record lists a doubt, and the adatom is only metastable on the surface.", "RPBE": -6.211, "r²SCAN+rVV10": -6.405}], "agreement": {"margin": 0.02, "r²SCAN+rVV10 against RPBE": {"on_each_member's_sign": {"agree": 3, "disagree": 0}, "on_each_pair's_order": {"agree": 2, "disagree": 0, "too_close_to_tell": 1}, "mean_difference": -0.2, "mean_absolute_difference_as_percent_of_the_mean_size": 3.3, "mean_absolute_difference_in_changes_between_members_as_percent_of_their_mean_size": 17.5}}}]}